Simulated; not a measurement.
{"formula": "CuC10N3H9Cl2", "space_group": "C2", "property": "electric field gradients and quadrupole couplings", "method": {"name": "r²SCAN+rVV10", "program": "dft", "known_error": "In our tests on 74 crystals, none a known magnet or with a U, 83 quadrupole couplings lay typically 10% from the measured ones, but small ones can be far off, and in four salts with nearly degenerate d orbitals Fe's Mössbauer splittings were mostly 1.6 to 3 times too large."}, "notes": ["The gradients are for atoms at rest. Vzz is the tensor's principal value of largest size. A coupling is the size of eQVzz/h, for the isotope's tabulated quadrupole moment Q (Stone, IAEA, INDC(NDS)-0833, 2021). A site's number counts its element's sites in the structure's order.", "The gradients are those of the magnetic state, whose order, uneven filling of the orbitals or slight distortion can give a site a gradient or an asymmetry that the structure's symmetry forbids. Where it makes a site's atoms differ, the largest is given. An NQR line leaves out the hyperfine field of that order, which would split it.", "Our tests had no ²H, and no ¹⁴N in a molecule. Where water or a CH₃, NH₃ or NH₄ group turns, a measured coupling is an average, and can be far smaller.", "The remaining notes are on the crystal's structure and ground state.", "r²SCAN binds monovalent Cu in halides too weakly against divalent Cu and the metal, by 0.3 to 0.5 eV for each Cu atom in our tests against measurement. So it makes the real CuCl, CuBr and CuI unstable, and halides with less Cu too stable.", "Without a U, the gap in r²SCAN+rVV10 of a compound with moments on an open d shell can be several times too narrow.", "r²SCAN+rVV10 can choose the wrong magnetic order, or give one to a crystal that really has none."], "caution": "Some of these results are doubtful; see the notes after them.", "structure": {"cell": {"a": 14.042, "b": 7.662, "c": 4.98, "beta": 94.01}, "sites": [["Cu", "2a", 0, 0.0024, 0], ["C", "4c", 0.0589, 0.6546, 0.2012], ["C", "4c", 0.1048, 0.541, 0.39], ["C", "4c", 0.1292, 0.893, 0.423], ["C", "4c", 0.1633, 0.6093, 0.5971], ["C", "4c", 0.1759, 0.7895, 0.6155], ["N", "2a", 0, 0.5821, 0], ["N", "4c", 0.0715, 0.8283, 0.2184], ["H", "2a", 0, 0.449, 0], ["H", "4c", 0.0926, 0.4019, 0.3704], ["H", "4c", 0.1358, 0.0336, 0.4285], ["H", "4c", 0.1978, 0.523, 0.7462], ["H", "4c", 0.2205, 0.8487, 0.7763], ["Cl", "4c", 0.1169, 0.1944, 0.9356]], "relaxed_in": "r²SCAN+rVV10", "starting_structure": "a measured one from the Crystallography Open Database"}, "values": {"sites": {"Cu": {"Vzz_1e21_V_per_m2": -12.6, "asymmetry": 0.16, "Vzz_axis": "at 76° to its shortest bond (to N)", "isotope": "63Cu", "quadrupole_coupling_size_MHz": 67.1, "highest_NQR_line_MHz": 33.7}, "C1": {"Vzz_1e21_V_per_m2": -2.27, "asymmetry": 0.39}, "C2": {"Vzz_1e21_V_per_m2": 2.24, "asymmetry": 0.61}, "C3": {"Vzz_1e21_V_per_m2": -3.24, "asymmetry": 0.83}, "C4": {"Vzz_1e21_V_per_m2": 4.0, "asymmetry": 0.01}, "C5": {"Vzz_1e21_V_per_m2": 2.67, "asymmetry": 0.07}, "N1": {"Vzz_1e21_V_per_m2": -7.83, "asymmetry": 0.41, "isotope": "14N", "quadrupole_coupling_size_MHz": 3.87, "highest_NQR_line_MHz": 3.3}, "N2": {"Vzz_1e21_V_per_m2": -4.44, "asymmetry": 0.63, "isotope": "14N", "quadrupole_coupling_size_MHz": 2.2, "highest_NQR_line_MHz": 1.99}, "H1": {"Vzz_1e21_V_per_m2": 3.19, "asymmetry": 0.25, "isotope": "2H", "quadrupole_coupling_size_MHz": 0.22, "highest_NQR_line_MHz": 0.179}, "H2": {"Vzz_1e21_V_per_m2": 2.81, "asymmetry": 0.09, "isotope": "2H", "quadrupole_coupling_size_MHz": 0.194, "highest_NQR_line_MHz": 0.15}, "H3": {"Vzz_1e21_V_per_m2": 2.78, "asymmetry": 0.09, "isotope": "2H", "quadrupole_coupling_size_MHz": 0.192, "highest_NQR_line_MHz": 0.148}, "H4": {"Vzz_1e21_V_per_m2": 2.83, "asymmetry": 0.03, "isotope": "2H", "quadrupole_coupling_size_MHz": 0.196, "highest_NQR_line_MHz": 0.148}, "H5": {"Vzz_1e21_V_per_m2": 2.89, "asymmetry": 0.06, "isotope": "2H", "quadrupole_coupling_size_MHz": 0.199, "highest_NQR_line_MHz": 0.152}, "Cl": {"Vzz_1e21_V_per_m2": 12.1, "asymmetry": 0.16, "isotope": "35Cl", "quadrupole_coupling_size_MHz": 23.9, "highest_NQR_line_MHz": 12.0}}}, "ground_state": {"method": "r²SCAN+rVV10", "program": "dft", "energy_above_hull_meV_per_atom": 228, "magnetic_order": "ferromagnetic", "kind_of_order_is_decided_in_this_method": false}, "notes_on_the_results": {"notes": ["By Löwdin's projections, Cu's d orbitals hold 9.36 electrons, and dxy + dx²−y² − (dxz + dyz)/2 − dz² is −0.54, with z along the axis of Vzz. These counts move charge from anions to cations, so they compare only between sites with like neighbours, and to about 0.03 electron. A positive imbalance makes Vzz more positive, but uneven p orbitals, which aren't counted, often outweigh it.", "Where the asymmetry is near 1, Vzz's sign and axis say little.", "The remaining notes are on the crystal's structure and ground state.", "Its volume ends 6% smaller than in the measured structure from which it began. The calculation leaves out thermal and zero-point expansion.", "The magnetic order is undecided, since the lowest states are too close to rank with confidence.", "The gap depends on the order: in r²SCAN+rVV10 and on the same k-points, another state, with opposed spins and no net moment, has a gap that is 0.06 eV wider."]}, "run_times": {"this_property": ["r²SCAN+rVV10 single point with electric field gradients (25 atoms, 192 k-points, spin-polarised): 47 s on 16 vCPUs (AMD EPYC).", "r²SCAN+rVV10 single point (25 atoms, 192 k-points, spin-polarised): 59 s on 16 vCPUs (AMD EPYC).", "Together these used 28 vCPU-minutes."]}}